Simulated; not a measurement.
{"formula": "Y2SnS4", "space_group": "C2/m", "property": "spin–orbit splittings at the band edges", "method": {"name": "r²SCAN with spin–orbit coupling", "program": "dft", "known_error": "In our tests on 11 semiconductors with no atom heavier than tellurium, r²SCAN's split-off energies were typically 5% under the measured ones (in Carrier and Wei, arXiv:cond-mat/0403409), while its gaps are usually too narrow, and its spin splittings have had only one test against measurement (Sakano et al., arXiv:1205.3005)."}, "notes": ["The bands, and so the gap, were made self-consistent with spin–orbit coupling, with no atom moved.", "The crystal has an inversion, which with time reversal keeps every level twofold, so no band's spins are split.", "Coordinates of k are in the reciprocal axes of the conventional cell."], "caution": "The crystal's structure or ground state is in some doubt; see the notes after the results.", "structure": {"cell": {"a": 14.797, "b": 3.983, "c": 6.877, "beta": 115.49}, "sites": [["Y", "4i", 0.2731, 0, 0.2809], ["Sn", "2a", 0, 0, 0], ["S", "4i", 0.1323, 0, 0.4502], ["S", "4i", 0.3547, 0, 0.9963]], "relaxed_in": "r²SCAN+rVV10", "starting_structure": "a calculated one from the Alexandria database"}, "values": {"r²SCAN_gap_without_the_coupling_eV": 1.12, "r²SCAN_gap_with_the_coupling_eV": 1.1, "valence_top_at": "zone-boundary point k = (1, 0, 0)", "conduction_bottom_at": "Γ", "valence_spin_splitting_meV": 0, "valence_spin_splitting_coefficient_α_eV_Å": 0, "conduction_spin_splitting_meV": 0, "conduction_spin_splitting_coefficient_α_eV_Å": 0}, "ground_state": {"method": "r²SCAN+rVV10", "program": "dft", "energy_above_hull_meV_per_atom": 97, "magnetic_order": "none"}, "notes_on_the_results": {"notes": ["Without the coupling, neither edge is a threefold level that lies clear of the other bands, so no split-off energy is given.", "The remaining notes are on the crystal's structure and ground state.", "At its size, the gap in r²SCAN+rVV10 is typically 20 to 40% too narrow, by our tests, and can be under half the real one."]}, "run_times": {"this_property": ["r²SCAN single point, 2 runs (7 atoms): 6 s (48 k-points) and 16 s (240 k-points) on 4 vCPUs (AMD EPYC).", "r²SCAN single point with band energies, 3 runs (7 atoms, 48 k-points): from 6 s (bands at 11 k-points) to 12 s (bands at 104 k-points) on 4 vCPUs (AMD EPYC), summing to 28 s.", "r²SCAN+SOC single point with band energies (7 atoms, 48 k-points, with a search for the band edges over many further k-points): 8 s on 16 vCPUs (AMD EPYC).", "Together these used 5.5 vCPU-minutes."]}}